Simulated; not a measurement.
{"formula": "Fe10OF19", "space_group": "P1", "property": "refractive index and optical absorption", "method": {"name": "r²SCAN+U by independent particles, moved to HSE06's gap, without excitons, local fields, phonons or spin–orbit coupling", "program": "dft", "known_error": "We have no test on magnets, and in our tests on 54 other crystals with direct gaps over 1.2 eV, it missed the refractive index measured below the gap by 3% on average."}, "notes": ["In a magnet one shift for all transitions is crude, and those within an ion's own shell, which colour many such crystals, are missing.", "The onsets share the error of HSE06's gap. In our tests on 44 magnetic insulators of 3d metals, HSE06 missed the measured gap, mostly an edge of absorption, by 0.7 eV on average, and was usually too wide.", "Coordinates of k are in the reciprocal axes of the conventional cell.", "The remaining notes are on the crystal's structure and ground state.", "In our tests on five chlorides and bromides, the gap in r²SCAN with a U was up to 1.5 eV too narrow. We have tested no fluoride, whose gap may be several eV too narrow.", "r²SCAN+U can choose the wrong magnetic order, or give one to a crystal that really has none."], "caution": "Some of these results are doubtful; see the notes after them.", "structure": {"cell": {"a": 4.708, "b": 5.733, "c": 13.606, "alpha": 81.2, "beta": 89.77, "gamma": 89.65}, "sites": [["Fe", "1a", 0, 0, 0], ["Fe", "1a", -0.0027, 0.4091, 0.7997], ["Fe", "1a", 0.006, 0.8105, 0.5941], ["Fe", "1a", 0.4962, 0.5036, 0.0011], ["Fe", "1a", 0.4986, 0.3111, 0.5995], ["Fe", "1a", 0.5003, 0.9062, 0.7986], ["Fe", "1a", 0.5021, 0.0982, 0.1997], ["Fe", "1a", 0.5117, 0.6941, 0.3956], ["Fe", "1a", 0.9793, 0.2301, 0.3954], ["Fe", "1a", 0.9847, 0.5991, 0.2077], ["O", "1a", 0.7993, 0.5044, 0.346], ["F", "1a", 0.1942, 0.6781, 0.0629], ["F", "1a", 0.1959, 0.4894, 0.6586], ["F", "1a", 0.2008, 0.9051, 0.451], ["F", "1a", 0.1987, 0.0857, 0.8585], ["F", "1a", 0.2052, 0.2654, 0.2687], ["F", "1a", 0.2864, 0.3806, 0.4625], ["F", "1a", 0.2962, 0.181, 0.0608], ["F", "1a", 0.2993, 0.5861, 0.8592], ["F", "1a", 0.3025, 0.9882, 0.656], ["F", "1a", 0.3012, 0.7806, 0.2575], ["F", "1a", 0.6891, 0.637, 0.5426], ["F", "1a", 0.6991, 0.8231, 0.9391], ["F", "1a", 0.7021, 0.416, 0.1399], ["F", "1a", 0.7013, 0.2284, 0.7378], ["F", "1a", 0.7143, 0.0196, 0.3398], ["F", "1a", 0.7961, 0.3227, 0.9393], ["F", "1a", 0.7983, 0.919, 0.1393], ["F", "1a", 0.8041, 0.7324, 0.7369], ["F", "1a", 0.8022, 0.1385, 0.5317]], "relaxed_in": "r²SCAN+U (U = 2.5 eV on Fe)", "starting_structure": "a calculated one from the Materials Project"}, "values": {"refractive_index_at_long_wavelengths": 1.61, "electronic_permittivity": 2.59, "refractive_index_at_589_nm": 1.64, "refractive_index_at_589_nm_by_polarisation": {"at 39° from a": 1.6, "at 36° from c": 1.62, "at 40° from b": 1.71}, "birefringence_at_long_wavelengths": 0.074, "birefringence_at_589_nm": 0.118, "abbe_number": null, "onset_of_direct_absorption_at_1_per_μm_eV": 2.96, "onset_above_band_gap_eV": 1.12, "onset_of_direct_absorption_at_10_per_μm_eV": 3.52, "direct_absorption_at_589_nm_per_μm": 0.09, "efficiency_of_an_ideal_solar_cell_0.5_μm_thick_by_direct_absorption_percent": 5.8}, "ground_state": {"method": "r²SCAN+U", "program": "dft", "energy_above_hull_meV_per_atom": 15, "magnetic_order": "ferrimagnetic"}, "notes_on_the_results": {"notes": ["Every transition is moved up by 0.61 eV, which makes the least direct gap 1.85 eV, as in HSE06. That is also its band gap, to within 0.02 eV. The calculated cell is nearly 5 copies of a smaller one, whose bands it folds together, so the least direct gap here may be an indirect gap of that smaller cell.", "The transition across r²SCAN+U's least direct gap, at the zone-boundary point k = (0.5, 0, 0.5) in this cell's folded zone, is forbidden or nearly so: its Kane energy 2|p|²/m is under 0.01 eV. No transition at that point up to 3.0 eV higher has a mean Kane energy of 1 eV.", "Direct absorption that is under 1 per μm, but can still matter in a thick piece, begins at the least direct gap of 1.85 eV.", "Some polarisation reaches 1 per μm at 1.96 eV, and each has done so by 3.70 eV. But they don't all reach it at once until 4.13 eV.", "Up to 9 eV, the mean ε₂, smoothed by 0.1 eV, has 5 peaks, of which the lowest in energy and the most prominent are 0.24 at 3.1 eV, 0.55 at 3.5 eV, 0.60 at 3.9 eV and 0.42 at 4.7 eV.", "Light of 589 nm lies above the direct gap, so the index there is the real part of a complex one, which we haven't tested and which can change fast with the wavelength. The mean index rises by 0.0201 from 656 to 486 nm, for an Abbe number of 32.0, which doesn't count, since the crystal absorbs at or near those wavelengths.", "Sunlight (AM1.5G) offers 18.6 mA/cm² above the band gap of 1.84 eV, of which a film 500 nm thick on a mirror, with no reflection at its front, absorbs 4.2. With only the radiative loss of a perfect absorber with that gap, a film's efficiency would be 5.8%."]}, "run_times": {"this_property": ["HSE06 single point with band energies (30 atoms, 24 k-points, bands at 4 k-points, spin-polarised): 2.3 min on 16 vCPUs (AMD EPYC).", "r²SCAN+U single point with independent-particle optics (30 atoms, 112 k-points, 282 bands, k·p interpolation between the k-points, spin-polarised): 8.7 min on 16 vCPUs (Intel Xeon).", "r²SCAN+U single point with independent-particle optics (30 atoms, 112 k-points, 1 k-point for the optics, 88 empty bands, spin-polarised): 12 min on 16 vCPUs (Intel Xeon).", "Together these used 6.2 vCPU-hours."]}}